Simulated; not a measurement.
{"formula": "ZnWO4", "space_group": "P2/c", "property": "point defect", "of": {"defect": "Sm on Zn's site"}, "method": {"name": "HSE06 supercell at one k-point, with the atoms held where r²SCAN left them after a search in PBEsol, and corrected for its size, with the 4f electrons of Sm held in the core, as many as Sm³⁺ has", "program": "VASP 6.6.1, with our DFT code for the band gap and the permittivities, and pydefect 0.10.1 for the correction", "known_error": "This sort of defect wasn't checked systematically, but donors' levels deeper than 0.1 eV were 0.3 eV from measured ones on average, and anion vacancies' 0.5 eV; any level at which the 4f shell of Sm gains or loses an electron is missing, and so is any charge that needs one."}, "notes": ["Charges from +1 to −1 were calculated, in a supercell of 96 atoms whose images lie 11.0 Å apart. There, at one mean-value k-point, away from Γ, VASP relaxed eight defect structures with PBEsol, and then, with r²SCAN, the best at each charge that the defect held. A relaxation stops, often at its first step in the second functional, once it is predicted to gain under 4 meV more in the first or 8 meV in the second, and that gain is counted. One that runs out of steps may have up to 50 meV left. The size correction (after Kumagai and Oba) uses a static permittivity of 14 to 22 by axis.", "Only the nearest neighbours are listed, so longer bonds may be left out.", "In such a compound of W, HSE06's gap may be too wide as well as too narrow, and the levels' depths err with it.", "The remaining notes are on the crystal's structure and ground state.", "In a wide-gap oxide of Ti, V, Nb, Ta, Mo or W, the gap in r²SCAN is typically 0 to 15% below the measured edge of absorption, by our tests."], "caution": "Some of these results are doubtful; see the notes after them.", "structure": {"cell": {"a": 4.675, "b": 5.725, "c": 4.912, "beta": 90.56}, "sites": [["Zn", "2e", 0, 0.1795, 0.25], ["W", "2f", 0.5, 0.683, 0.25], ["O", "4g", 0.2438, 0.124, 0.5969], ["O", "4g", 0.2832, 0.394, 0.0635]], "relaxed_in": "r²SCAN", "starting_structure": "a measured one from the Crystallography Open Database"}, "values": {"host_band_gap_eV": 4.39, "stable_charges": [1, 0], "further_charges_may_be_stable": true, "transition_levels": [{"charges": "+1/0", "above_valence_band_eV": 4.01, "below_conduction_band_eV": 0.38}]}, "ground_state": {"method": "r²SCAN", "program": "our DFT code", "energy_above_hull_meV_per_atom": 0, "magnetic_order": "none"}, "notes_on_the_results": {"notes": ["VASP then ran HSE06 on two of the defect's structures and on the perfect cell, with the atoms held. Those are the states that were stable in r²SCAN or might become so, and the hybrid hasn't tested any other charge. The valence-band top is the perfect cell's highest level, moved by r²SCAN's step from its k-point to the true top, and the gap of 4.4 eV is HSE06's by our DFT code. These values leave out spin–orbit coupling, which hardly changes the ground state's gap.", "As the Fermi level rises through the gap, the defect's charge goes from +1 to 0. (+1/0) lies 4.01 eV above the valence-band top and 0.38 eV below the conduction-band bottom. No negative state was found to be stable in the gap (but no starting structure put a second electron into the first one's distortion).", "Counting from the valence-band top, the study from r²SCAN's energies, in the same gap, has (+1/0) at 3.92 eV. That study's energy at a charge of 0 isn't plain r²SCAN's, whose self-interaction tends to spread a carrier. The trapped electron's energy is taken from its orbital, as calculated in the same structure without that carrier.", "At a charge of +1, it has 6 O at 2.17 to 2.38 Å, where Zn had 6 O at 2.03 to 2.21 Å. At a charge of 0, with one unpaired electron and 74% of the atoms' spin on one W, it has 6 O at 2.18 to 2.40 Å, where Zn had 6 O at 2.03 to 2.21 Å.", "At a charge of 0, HSE06 leaves a force of 0.8 eV/Å, net of any in the perfect cell, on an atom, so that state might gain up to some tenths of an eV by relaxing. With self-interaction taken out, the study in r²SCAN traps an electron 0.47 eV from the conduction-band bottom, at a charge of 0. Methods can differ by half an eV or more on such a carrier, even on one structure.", "The 4f electrons of Sm are held in the core, so any band edge, level or trapping that they would bring is left out. At a charge of −1 the extra electrons spread widely from each of the search's usual starting structures that settled in PBEsol, whose conduction band lies too low. A DX centre isn't ruled out.", "The remaining notes are on the crystal's structure and ground state.", "Learned potentials relaxed some other structures of this formula and put them higher, and DFT didn't calculate them, so one may still be lower."]}, "run_times": {"this_property": ["Our DFT code, r²SCAN single point (12 atoms, 72 k-points): 9 s on 4 vCPUs (Intel Xeon Platinum 8259CL).", "Our DFT code, HSE06 single point with band energies (12 atoms, 48 k-points, bands at 5 k-points): 36 s on 16 vCPUs (AMD EPYC).", "Our DFT code, r²SCAN single point with band energies (12 atoms, 160 k-points, bands at 4 k-points): 10 s on 4 vCPUs (Intel Xeon 6975P-C).", "Our DFT code, r²SCAN DFPT Γ-point phonons, permittivity and Born charges with their ground state (12 atoms, 72 k-points, further k-points of its own for the field's response): 55 s on 4 vCPUs (Intel Xeon 6975P-C).", "pydefect, finite-size charge corrections, 16 runs: 2 to 3 s each on 4 vCPUs, summing to 42 s.", "Its runs, timed or not, include those on the perfect crystal, and the semilocal search for the defect's structures."]}}